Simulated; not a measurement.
{"formula": "Pt6AuSn", "space_group": "P4/mmm", "property": "plasma frequency and Fermi velocity", "method": {"name": "r²SCAN", "program": "The DFT code and BoltzTraP2 26.3.1", "known_error": "In our tests on 28 metals, its plasma frequencies missed the measured ones by 13% in the median and were mostly too high, most of all in the magnets Fe and FeSn, at 1.7 and 2.6 times the measured."}, "notes": ["BoltzTraP2 interpolated the bands from 369 irreducible k-points. The sums over the Fermi surface are at 300 K, without spin–orbit coupling. The plasma frequency is Drude's, unscreened. All electrons are taken to have one mean free path λ, which isn't calculated. Correlations that make electrons heavier are left out."], "structure": {"cell": {"a": 4.002, "c": 8.007}, "sites": [["Pt", "1a", 0, 0, 0], ["Pt", "1b", 0, 0, 0.5], ["Pt", "4i", 0, 0.5, 0.2524], ["Au", "1c", 0.5, 0.5, 0], ["Sn", "1d", 0.5, 0.5, 0.5]], "relaxed_in": "r²SCAN", "starting_structure": "a calculated one from the Alexandria database"}, "values": {"plasma_frequency_eV": 4.97, "rms_fermi_velocity_1e5_m_per_s": 3.76, "resistivity_times_mean_free_path_1e-16_ohm_m2": 8.36, "lowest_plasma_frequency_eV": 4.5, "highest_plasma_frequency_eV": 5.18, "resistivity_times_mean_free_path_along_best_axis_1e-16_ohm_m2": 7.95, "resistivity_times_mean_free_path_along_worst_axis_1e-16_ohm_m2": 9.33}, "ground_state": {"method": "r²SCAN", "program": "dft", "energy_above_hull_meV_per_atom": 50, "magnetic_order": "none"}, "notes_on_the_results": {"notes": ["The plasma frequency is 5.18 eV in the ab plane and 4.50 along c, with a root mean square of 4.97. On their own k-mesh, these sums have 1.07 states per eV and atom at the Fermi level.", "The resistivity times λ is 7.95 × 10⁻¹⁶ Ω m² in the ab plane and 9.33 along c, with a harmonic mean of 8.36."]}, "run_times": {"this_property": ["r²SCAN single point with band energies, 2 runs (8 atoms, 384 k-points): 15 s (bands at 65 k-points) and 17 s (bands at 160 k-points) on 4 vCPUs (AMD EPYC).", "r²SCAN single point with band energies, 3 runs (8 atoms, 384 k-points): from 10 s to 14 s (both of those: bands at 320 k-points) on 16 vCPUs (AMD EPYC), summing to 34 s.", "BoltzTraP2, band interpolation and Boltzmann transport, 3 runs (8 atoms, 9 bands): from 5 s (65 irreducible k-points) to 8 s (369 irreducible k-points) on 4 vCPUs (AMD EPYC), summing to 19 s.", "Together these used 12 vCPU-minutes."]}}